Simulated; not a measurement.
{"formula": "NbRu", "space_group": "P4/mmm", "property": "phonon spectrum", "method": {"name": "harmonic phonons by finite displacements in r²SCAN", "program": "Our DFT code for the forces and phonopy 4.13 for the interpolation, with our own scripts for the force constants and sums", "known_error": "In our tests of r²SCAN, 11 of 136 crystals with a measured structure had an imaginary mode, and in 7 crystals whose lowest mode was at 20i to 73i cm⁻¹, VASP's lay within 9 cm⁻¹ of it."}, "notes": ["The force constants are from frozen waves at 10 distinct wavevectors, on a superlattice that is at least 10 Å across.", "The electrons are smeared by 0.15 eV, which weakens any anomaly that comes from the Fermi surface.", "The zone's boundary is listed only where a wave doubles the cell.", "The k-points can move a metal's low modes far: in our tests a denser mesh raised one by half in one metal, and made a large imaginary one real in another.", "The spectrum is that of this magnetic state, and weak moments that the real metal lacks could hide an instability.", "The dispersion's lines are in the reciprocal axes of the conventional cell, and run from Γ up to the wave that doubles the primitive cell. A point with * is interpolated, which is least sure for the lowest branches, and can make a real mode imaginary.", "A negative frequency is an imaginary one.", "Wavevectors q are in the reciprocal axes of the conventional cell."], "caution": "Some of these results are doubtful; see the notes after them.", "values": {"has_imaginary_modes": true, "most_imaginary_frequency_cm-1": -103, "most_imaginary_at": "q = (1/2, 1/4, 1/4)", "highest_frequency_cm-1": 229, "optical_frequencies_at_gamma_cm-1": [139, 147, 147], "frequencies_at_zone_boundary_cm-1": {"M": [-98, -98, 50, 126, 219, 219], "R": [-59, 63, 128, 129, 220, 229], "X": [62, 68, 87, 119, 140, 203], "Z": [113, 113, 137, 137, 167, 200], "A": [118, 118, 164, 166, 166, 183]}, "dispersion_cm-1": {"(ζ, 0, 0)": {"ζ = 0": [0, 0, 0, 139, 147, 147], "ζ = 1/8*": [35, 44, 44, 136, 142, 145], "ζ = 1/4*": [60, 64, 72, 128, 134, 160], "ζ = 3/8*": [60, 74, 82, 121, 137, 190], "ζ = 1/2": [62, 68, 87, 119, 140, 203]}, "(ζ, ζ, 0)": {"ζ = 0": [0, 0, 0, 139, 147, 147], "ζ = 1/8*": [-46, 47, 82, 129, 133, 160], "ζ = 1/4": [-81, -72, 75, 120, 183, 187], "ζ = 3/8*": [-102, -95, 66, 122, 210, 213], "ζ = 1/2": [-98, -98, 50, 126, 219, 219]}, "(0, 0, ζ)": {"ζ = 0": [0, 0, 0, 139, 147, 147], "ζ = 1/8*": [35, 35, 58, 132, 147, 147], "ζ = 1/4*": [69, 69, 118, 136, 146, 146], "ζ = 3/8*": [99, 99, 142, 142, 157, 175], "ζ = 1/2": [113, 113, 137, 137, 167, 200]}}, "density_of_states": {"bin_width_cm-1": 20, "percent_of_modes": [1, 2, 4, 7, 8, 7, 12, 10, 9, 12, 10, 1], "percent_imaginary": 18.1}, "mean_frequency_cm-1": null, "zero_point_energy_meV_per_atom": null, "vibrational_entropy_J_per_K_mol_atoms": null, "isochoric_heat_capacity_J_per_K_mol_atoms": null}, "structure": {"cell": {"a": 3.22, "c": 3.05}, "sites": [["Nb", "1a", 0, 0, 0], ["Ru", "1d", 0.5, 0.5, 0.5]], "relaxed_in": "r²SCAN", "starting_structure": "a calculated one from the Materials Project"}, "ground_state": {"method": "r²SCAN", "program": "our DFT code", "energy_above_hull_meV_per_atom": 94, "magnetic_order": "ferromagnetic"}, "notes_on_the_results": {"notes": ["The imaginary modes weren't calculated again with more k-points, although too few can make one where the bands are steep.", "There are imaginary modes at 6 of the 10 wavevectors that were calculated. The lowest calculated mode is 103i cm⁻¹ at q = (1/2, 1/4, 1/4). It has 56% of its kinetic energy on Ru and 44% on Nb. So in r²SCAN the crystal would distort at 0 K, but that functional can invent such a mode in a magnetic metal. In our test it gave a stable ferromagnet (hcp Co) a mode of about 250i cm⁻¹ in two codes, where PBEsol has a real one at 266 cm⁻¹. But 18% of the modes in its spectrum are imaginary, against 1% in that test.", "The sums over the modes don't count as values, since they need every mode to be real. With every imaginary mode, which is 18.1% of all, taken as a real one of the same size, the sums over the zone give a mean frequency of 127 cm⁻¹, a zero-point energy of 23.7 meV per atom, and at 298 K an entropy of 40.6 and a heat capacity of 24.0 J/(K·mol of atoms).", "The forces are those of its calculated ferromagnetic order at 0 K.", "The remaining notes are on the crystal's structure and ground state.", "The crystal's relaxation began in space group Pm-3m with 2 atoms in the primitive cell, and didn't keep that symmetry.", "The crystal lies 94 meV per atom above another structure of this formula, one built by analogy with a form of Nb₅VRu₆, in space group Immm.", "DFT often gives a metal weak moments that the real one lacks, so this one's may not be real.", "The ground state leaves out spin–orbit coupling, which is strong on Ru, and can change or remove the moments, and with them the order and any gap."]}, "run_times": {"this_property": ["Our DFT code, r²SCAN single point (2 atoms, 8,192 k-points, spin-polarised): 77 s on 4 vCPUs (Intel Xeon).", "Our DFT code, r²SCAN single point, 16 runs (spin-polarised): from 33 s (2 atoms, 8,192 k-points) to 4.8 min (8 atoms, 2,048 k-points) on 16 vCPUs, summing to 39 min.", "phonopy, phonon spectrum and thermal properties from given force constants (2 atoms): 2 s on 4 vCPUs (AMD EPYC).", "phonopy, phonon density of states from given force constants (2 atoms): 2 s on 4 vCPUs (AMD EPYC).", "phonopy, phonon dispersion from given force constants (2 atoms): 2 s on 4 vCPUs (AMD EPYC).", "Together these used 11 vCPU-hours."]}}